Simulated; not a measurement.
{"material": "amorphous Al₀.₈Tm₀.₂O₁.₅ on GaAs", "family": "amorphous insulators on silicon, germanium and other cubic channels", "design": {"channel": "GaAs", "host": "Al", "guest": "Tm", "share": 0.2, "nitrogen": 0}, "what": "one cell of amorphous Al₀.₈Tm₀.₂O₁.₅", "formula": "Al37Tm9O69", "method": "Quenched from the melt with the learned potential PET-MAD, which also gave the vibrations, and relaxed with its cell in r²SCAN (our DFT code). The gap with vibrations is from one snapshot, so its difference from the gap at rest is noisy. A gap is at Γ. It passes over one filled level for every 20 anions, and up to as many empty ones that are spread over fewer than ten atoms. Our DFT code is version 0.2.0, and VASP is version 6.6.1, in our patched build r10. PET-MAD gives forces in two ways, as the gradient of its energy and by a quicker direct prediction, which needn't agree with it. This cell was quenched with the gradient, and the glasses in the method's own check against measurements with the direct forces. The optical permittivity is from r²SCAN in VASP.", "check_against_measurements": {"summary": "This method failed its check, against internal photoemission from one group on 12 channels and photoemission from seven groups on silicon. Between channels, a change in the insulator's conduction edge over the channel's valence edge was 0.68 eV off (root mean square), where 0.5 was allowed and predicting no change gives 0.70. A change of insulator was 0.69 eV off for electrons, against 0.64, and 0.87 for holes, against 0.92. Without silica, both were about twice as far off as predicting no change. Against internal photoemission, the conduction edges of insulators other than silica lay 0.5 eV too low on silicon, on average, and 0.5 eV too high on germanium. Barriers for holes were 0.7 eV too high on average, and Al₂O₃'s and HfO₂'s on silicon 0.9 to 2.3 eV too high. Nine of the alloy channels weren't compared, SiGe among them. The channel's gap, which the barrier for electrons subtracts, is unchecked, as are the density, the permittivity and the bonds.", "properties": {}}, "known_limit": "Where our DFT code holds a lanthanide's 4f shell in the core, it uses pslibrary's PAW files with an added f projector. That projector was set by agreement with VASP, so a repeat in VASP isn't wholly independent.", "caveats": ["The learned potential treated Tm as Lu. DFT has Tm with its 4f shell in the core, so the edges leave out any 4f levels.", "By our own rule, a cell is partly crystallised if its cations' strongest Bragg peak is over half a perfect crystal's. Glassy ones have 0.15 to 0.4 of it, and some lie between.", "The hybrid's gaps of these glasses can miss those of real films by about 2 eV either way. Silica's is 9.9 eV against a measured 8.9 (Afanas'ev and Stesmans, 2000)."], "quench_ps": 13.8, "partly_crystallised": false, "density_g_cm3": 4.568, "optical_permittivity_zz": 2.966, "gap_ev": {"r2scan": 4.667, "hse06": 5.728, "dielectric_dependent_pbe0": 7.336, "dielectric_dependent_pbe0_with_vibrations": 7.072}, "cations": {"Al": {"anions_around": 4.622, "median_bond_angstrom": 1.813}, "Tm": {"anions_around": 7.111, "median_bond_angstrom": 2.297}}, "largest_force_left_ev_angstrom": 0.006, "structure_from_learned_potential": {"lattice_angstrom": [[10.978, 0.0, 0.0], [0.0, 10.978, 0.0], [0.0, 0.0, 10.978]], "sites_fractional": [["O", 0.4136, 0.4918, 0.6795], ["Al", 0.6445, 0.7815, 0.1726], ["Al", 0.3377, 0.1221, 0.9502], ["O", 0.5913, 0.0895, 0.4047], ["O", 0.9863, 0.5682, 0.4904], ["O", 0.5012, 0.2083, 0.7192], ["O", 0.4939, 0.4592, 0.108], ["Al", 0.9355, 0.1729, 0.2276], ["O", 0.2984, 0.4788, 0.9046], ["O", 0.2348, 0.5583, 0.5078], ["O", 0.5982, 0.3466, 0.9489], ["O", 0.4253, 0.4761, 0.3588], ["O", 0.063, 0.692, 0.7027], ["O", 0.8474, 0.6376, 0.6568], ["O", 0.5082, 0.711, 0.2429], ["Al", 0.544, 0.4417, 0.595], ["Tm", 0.3706, 0.898, 0.7422], ["O", 0.1231, 0.6881, 0.9575], ["O", 0.989, 0.4903, 0.9079], ["Tm", 0.6676, 0.7509, 0.8858], ["Al", 0.5958, 0.9967, 0.0008], ["Al", 0.3107, 0.976, 0.4649], ["Al", 0.3682, 0.7913, 0.2634], ["Tm", 0.0037, 0.0483, 0.493], ["Al", 0.8617, 0.3107, 0.5785], ["O", 0.6446, 0.3897, 0.7063], ["Al", 0.2641, 0.4647, 0.6266], ["Al", 0.9679, 0.6407, 0.9531], ["Al", 0.45, 0.314, 0.362], ["O", 0.7827, 0.2163, 0.2618], ["O", 0.6021, 0.1292, 0.0943], ["O", 0.1767, 0.0175, 0.3903], ["O", 0.9343, 0.0169, 0.295], ["O", 0.9691, 0.0133, 0.8491], ["O", 0.2587, 0.3029, 0.6246], ["Al", 0.8135, 0.5782, 0.1729], ["O", 0.316, 0.2409, 0.3386], ["O", 0.4579, 0.022, 0.9224], ["O", 0.3939, 0.0781, 0.5608], ["Al", 0.1639, 0.2637, 0.3095], ["O", 0.2764, 0.8592, 0.5675], ["Al", 0.5514, 0.1426, 0.5566], ["O", 0.3186, 0.7073, 0.7837], ["O", 0.2797, 0.5361, 0.1716], ["Al", 0.6291, 0.5094, 0.9959], ["O", 0.6453, 0.822, 0.4802], ["O", 0.022, 0.3419, 0.5566], ["O", 0.3817, 0.2568, 0.0359], ["Al", 0.7538, 0.3777, 0.2916], ["Al", 0.9188, 0.781, 0.691], ["Al", 0.3515, 0.1864, 0.673], ["Al", 0.5816, 0.9281, 0.3826], ["O", 0.7911, 0.385, 0.4582], ["O", 0.8951, 0.766, 0.8803], ["O", 0.5289, 0.6028, 0.9031], ["Al", 0.1366, 0.4258, 0.8879], ["O", 0.7905, 0.7417, 0.2654], ["Al", 0.9917, 0.5365, 0.6551], ["Al", 0.1686, 0.7434, 0.8172], ["O", 0.5466, 0.8132, 0.741], ["O", 0.133, 0.4666, 0.7226], ["Tm", 0.8056, 0.0583, 0.743], ["Tm", 0.7802, 0.6123, 0.4485], ["O", 0.9374, 0.2221, 0.0657], ["O", 0.6434, 0.566, 0.5777], ["Al", 0.6449, 0.8707, 0.6302], ["Al", 0.6131, 0.2759, 0.8082], ["O", 0.9489, 0.6355, 0.1088], ["O", 0.2871, 0.1126, 0.7944], ["O", 0.854, 0.1532, 0.5811], ["O", 0.7817, 0.8615, 0.7084], ["O", 0.8895, 0.4826, 0.2878], ["Al", 0.7438, 0.52, 0.7134], ["O", 0.4198, 0.9122, 0.3596], ["Al", 0.5178, 0.5473, 0.2448], ["O", 0.1797, 0.0842, 0.9843], ["Al", 0.5355, 0.2843, 0.0869], ["O", 0.5658, 0.2834, 0.2532], ["O", 0.8743, 0.4183, 0.7017], ["Tm", 0.8509, 0.3518, 0.9417], ["O", 0.5787, 0.8435, 0.0394], ["O", 0.1844, 0.8995, 0.8105], ["O", 0.2616, 0.6945, 0.3348], ["Tm", 0.1318, 0.7397, 0.4905], ["O", 0.6671, 0.523, 0.3], ["Al", 0.2698, 0.5304, 0.3473], ["O", 0.9577, 0.9015, 0.0967], ["O", 0.5205, 0.3039, 0.5069], ["Al", 0.9966, 0.423, 0.4025], ["O", 0.0808, 0.2701, 0.8452], ["Al", 0.096, 0.218, 0.0296], ["O", 0.0037, 0.2504, 0.3563], ["O", 0.7468, 0.5448, 0.8746], ["O", 0.2674, 0.8433, 0.1513], ["O", 0.1455, 0.4246, 0.3324], ["O", 0.1648, 0.3625, 0.0408], ["Al", 0.3194, 0.4229, 0.0588], ["Al", 0.1041, 0.2749, 0.6793], ["Al", 0.6488, 0.1252, 0.2528], ["Al", 0.1256, 0.0494, 0.8144], ["O", 0.1189, 0.1675, 0.1874], ["Al", 0.907, 0.8574, 0.2464], ["O", 0.0958, 0.1133, 0.6595], ["O", 0.6585, 0.9413, 0.2424], ["Tm", 0.1324, 0.9722, 0.1997], ["O", 0.0482, 0.7974, 0.2986], ["O", 0.6896, 0.6478, 0.0819], ["O", 0.6329, 0.0307, 0.6364], ["Tm", 0.1428, 0.6809, 0.155], ["Al", 0.8966, 0.9164, 0.9519], ["O", 0.7412, 0.9624, 0.9302], ["O", 0.7574, 0.4311, 0.1008], ["Al", 0.3991, 0.5767, 0.8222], ["O", 0.9795, 0.8657, 0.5607], ["O", 0.7554, 0.2135, 0.8365]]}, "structure_after_r2scan": {"lattice_angstrom": [[11.144, -0.104, -0.248], [-0.104, 10.795, -0.073], [-0.248, -0.073, 10.954]], "sites_fractional": [["O", 0.409, 0.4881, 0.6827], ["Al", 0.6417, 0.7872, 0.1683], ["Al", 0.3399, 0.1161, 0.9475], ["O", 0.5931, 0.0908, 0.4091], ["O", 0.9926, 0.5736, 0.5011], ["O", 0.4986, 0.1999, 0.7216], ["O", 0.5042, 0.4538, 0.1044], ["Al", 0.9304, 0.179, 0.2222], ["O", 0.2976, 0.4703, 0.9113], ["O", 0.2312, 0.5399, 0.5049], ["O", 0.6061, 0.3404, 0.9488], ["O", 0.4466, 0.494, 0.38], ["O", 0.0607, 0.6845, 0.7185], ["O", 0.8481, 0.6311, 0.6597], ["O", 0.5088, 0.7193, 0.2355], ["Al", 0.5351, 0.4477, 0.5902], ["Tm", 0.3725, 0.8885, 0.7558], ["O", 0.1251, 0.6705, 0.9689], ["O", 0.9888, 0.4803, 0.9122], ["Tm", 0.6722, 0.7462, 0.8833], ["Al", 0.6025, 0.9983, 0.9937], ["Al", 0.3128, 0.9603, 0.4714], ["Al", 0.3684, 0.7875, 0.2649], ["Tm", 0.0095, 0.036, 0.4967], ["Al", 0.8638, 0.3052, 0.5601], ["O", 0.6375, 0.3878, 0.7017], ["Al", 0.2603, 0.4549, 0.6293], ["Al", 0.9669, 0.6347, 0.9562], ["Al", 0.4444, 0.327, 0.3601], ["O", 0.7788, 0.2204, 0.2583], ["O", 0.6079, 0.1302, 0.0911], ["O", 0.179, 0.0033, 0.3994], ["O", 0.9379, 0.0244, 0.297], ["O", 0.9728, 0.0104, 0.8503], ["O", 0.2527, 0.2929, 0.6294], ["Al", 0.8103, 0.5912, 0.177], ["O", 0.2912, 0.3294, 0.3185], ["O", 0.4587, 0.0175, 0.9211], ["O", 0.3914, 0.0768, 0.5559], ["Al", 0.1479, 0.3251, 0.2406], ["O", 0.2795, 0.8489, 0.578], ["Al", 0.546, 0.1409, 0.5576], ["O", 0.3165, 0.699, 0.7997], ["O", 0.3201, 0.5415, 0.1798], ["Al", 0.6331, 0.5062, 0.9974], ["O", 0.6484, 0.8166, 0.4774], ["O", 0.0218, 0.3301, 0.5397], ["O", 0.3842, 0.2545, 0.032], ["Al", 0.7548, 0.3879, 0.2898], ["Al", 0.9201, 0.777, 0.6987], ["Al", 0.3499, 0.1791, 0.6728], ["Al", 0.5815, 0.9274, 0.3839], ["O", 0.7743, 0.3835, 0.4555], ["O", 0.8991, 0.7639, 0.8826], ["O", 0.5342, 0.5948, 0.9004], ["Al", 0.1369, 0.4281, 0.8951], ["O", 0.7898, 0.7541, 0.2608], ["Al", 0.9888, 0.5349, 0.6608], ["Al", 0.1699, 0.7343, 0.8333], ["O", 0.547, 0.808, 0.7387], ["O", 0.1295, 0.4567, 0.7232], ["Tm", 0.8111, 0.058, 0.7347], ["Tm", 0.7674, 0.6216, 0.4506], ["O", 0.9395, 0.2153, 0.0586], ["O", 0.6405, 0.57, 0.5818], ["Al", 0.6425, 0.8643, 0.63], ["Al", 0.6138, 0.2733, 0.8044], ["O", 0.9454, 0.6348, 0.1105], ["O", 0.2877, 0.101, 0.7906], ["O", 0.8567, 0.1445, 0.5688], ["O", 0.7822, 0.8559, 0.7069], ["O", 0.8765, 0.5105, 0.3051], ["Al", 0.746, 0.5107, 0.7102], ["O", 0.4207, 0.9084, 0.367], ["Al", 0.5073, 0.5533, 0.2411], ["O", 0.1863, 0.0801, 0.9831], ["Al", 0.5388, 0.2811, 0.0848], ["O", 0.5464, 0.2721, 0.2535], ["O", 0.8763, 0.4086, 0.6922], ["Tm", 0.8427, 0.3493, 0.9484], ["O", 0.5842, 0.8433, 0.0287], ["O", 0.1856, 0.8909, 0.8189], ["O", 0.2698, 0.6935, 0.3459], ["Tm", 0.1334, 0.7299, 0.491], ["O", 0.6605, 0.5308, 0.294], ["Al", 0.2831, 0.5224, 0.3516], ["O", 0.9628, 0.9047, 0.0991], ["O", 0.5025, 0.3004, 0.5089], ["Al", 0.0029, 0.4478, 0.3926], ["O", 0.0945, 0.268, 0.8561], ["Al", 0.0965, 0.2093, 0.0229], ["O", 0.003, 0.3017, 0.3082], ["O", 0.7523, 0.5377, 0.8756], ["O", 0.2613, 0.8371, 0.1572], ["O", 0.1255, 0.4915, 0.2932], ["O", 0.169, 0.3639, 0.069], ["Al", 0.3339, 0.4207, 0.0646], ["Al", 0.1, 0.2748, 0.6797], ["Al", 0.6437, 0.1264, 0.2562], ["Al", 0.1278, 0.041, 0.8161], ["O", 0.1221, 0.1675, 0.1853], ["Al", 0.913, 0.8601, 0.2455], ["O", 0.0866, 0.1102, 0.6678], ["O", 0.6476, 0.9462, 0.2426], ["Tm", 0.1366, 0.9733, 0.2052], ["O", 0.0482, 0.7941, 0.3039], ["O", 0.6908, 0.6511, 0.0777], ["O", 0.632, 0.0276, 0.636], ["Tm", 0.1398, 0.6643, 0.1727], ["Al", 0.899, 0.9182, 0.9532], ["O", 0.7466, 0.9636, 0.9286], ["O", 0.7605, 0.4319, 0.1096], ["Al", 0.3992, 0.5678, 0.8276], ["O", 0.9815, 0.8575, 0.5683], ["O", 0.7551, 0.2116, 0.8292]]}, "run_times": ["r²SCAN and HSE06 on the channel's crystal in our DFT code (8 atoms): 46 s on 16 vCPUs (Intel Xeon).", "melt and quench of the insulator on the channel with PET-MAD, 10 runs (250 atoms): 605 to 2,055 s each on 16 vCPUs (AMD EPYC, Intel Xeon).", "r²SCAN relaxation of the stack in our DFT code, 10 runs (250 atoms): 221 to 804 s each on 16 vCPUs (AMD EPYC, Intel Xeon).", "melt, quench and vibrations of the glass with PET-MAD, on its energy's gradient, 6 runs (115 atoms): 3,694 to 4,241 s each on 4 vCPUs (AMD EPYC).", "r²SCAN relaxation of the glass in our DFT code, 6 runs (115 atoms): 102 to 373 s each on 16 vCPUs (AMD EPYC, Intel Xeon).", "levels of the glass in our DFT code, once with HSE06 and twice with dielectric-dependent PBE0, 6 runs (115 atoms): 156 to 383 s each on 16 vCPUs (AMD EPYC, Intel Xeon)."]}